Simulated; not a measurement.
{"formula": "HfSiO4", "space_group": "I4_1/amd", "property": "a dopant's or impurity's charge states, levels and formation energy", "of": {"defect": "Ag on Hf's site"}, "series": ["Guests on Hf's site in HfSiO4 (I4_1/amd)", "Ag on Hf's site in different crystals"], "results": {"r²SCAN": {"method": {"name": "r²SCAN supercell at one k-point, searched from several starting structures in PBEsol, corrected for its size, and set against HSE06's band edges", "program": "VASP 6.6.1 for the supercells and the alignment of the band edges, and our DFT code for the host's permittivities, gap in HSE06 and competing phases, with our own scripts for the search, the relaxations and the size correction", "known_error": "As it's run here, against 33 measured levels of 4d and 5d metals on a site (21 in Si or Ge), this method was 0.18 eV off on average, or 14% of the gap (35% at worst), and mostly too high, where guessing mid-gap is 26% off. Any that it didn't find in the gap (5) count as at its edge. That passed our mark. The tests of the method as it's run here weren't blind: the calculation, and our rules for which values count, were refined after results on those cases had been seen, though nothing was fitted to them. Formation energies were checked only for 8 interstitial 3d metals in Si, and were 0.43 eV (16%) from measured ones on average, and mostly too low.", "formation_energies": "They are VASP's, all lowered by 0.14 eV, which is our DFT code's difference from it on single points at a charge of −2, each with its own elements. That is because VASP's PAW files here are lighter."}, "values": {"host_band_gap_in_HSE06_eV": 7.25, "stable_charges": null, "transition_levels": [{"charges": "+1/0", "above_valence_band_eV": null, "below_conduction_band_eV": null}, {"charges": "0/-1", "above_valence_band_eV": 1.19, "below_conduction_band_eV": 6.05}, {"charges": "-1/-2", "above_valence_band_eV": 2.06, "below_conduction_band_eV": 5.19}, {"charges": "-2/-3", "above_valence_band_eV": 4.03, "below_conduction_band_eV": 3.21}], "formation_energy_with_fermi_level_at_valence_band_top_eV": {"+1": null, "0": 5.9, "-1": 7.09, "-2": 9.15, "-3": 13.18}, "formation_energy_with_fermi_level_in_mid_gap_eV": 1.9, "growth_for_these_energies": {"favours_the_defect": "most", "chemical_potentials_from_elements_at_0_K_eV": {"Ag": 0.0, "Hf": -9.45}, "in_equilibrium_with": ["elemental Ag", "O₂ gas at 1000 K and 1 bar", "solid SiO₂ from the Materials Project"]}, "unpaired_electrons": {"+1": null, "0": 1, "-1": null, "-2": 1, "-3": 0}, "capture_of_a_carrier": {"charge_before": -3, "captures": "hole", "zero_phonon_line_eV": 4.03, "relaxation_energy_eV": 0.88, "mean_phonon_energy_meV": 82, "huang_rhys_factor": 10.8, "classical_barrier_to_nonradiative_capture_eV": 2.8, "emission_peak_if_radiative_eV": 3.15, "emission_width_at_300_K_eV": 0.66}}, "bader_charges": {"method": "Bader's partition of r²SCAN's density in our DFT code, on VASP's structures and spins, in units of e. They are usually much smaller than formal charges.", "by_the_cell's_charge": {"+1": {"guest": 1.48, "atom_that_it_replaces": 2.81, "nearest_neighbours": [{"element": "O", "count": 6, "mean_charge": -1.33, "in_the_perfect_crystal": -1.53}]}, "0": {"guest": 1.47, "atom_that_it_replaces": 2.81, "nearest_neighbours": [{"element": "O", "count": 6, "mean_charge": -1.34, "in_the_perfect_crystal": -1.53}]}, "−1": {"guest": 1.38, "atom_that_it_replaces": 2.81, "nearest_neighbours": [{"element": "O", "count": 6, "mean_charge": -1.42, "in_the_perfect_crystal": -1.53}]}, "−2": {"guest": 1.2, "atom_that_it_replaces": 2.81, "nearest_neighbours": [{"element": "O", "count": 8, "mean_charge": -1.51, "in_the_perfect_crystal": -1.53}]}, "−3": {"guest": 0.74, "atom_that_it_replaces": 2.81, "nearest_neighbours": [{"element": "O", "count": 8, "mean_charge": -1.53, "in_the_perfect_crystal": -1.53}]}}}, "second_code": {"method": "Our DFT code repeated the stable states in r²SCAN as single points on VASP's structures and spins, with its own PAW files and its own energies of the elements. It then searched each for a lower electronic state, with the spin free and the atoms held. The structures, the band edges, any change in a larger supercell and any hydrogen-like estimate are taken from the first calculation, so those aren't checked.", "levels_above_valence_band": {"(0/−1)": {"VASP_eV": 1.19, "dft_eV": 1.23, "difference_as_percent_of_the_gap": 0.6}, "(−1/−2)": {"VASP_eV": 2.06, "difference_as_percent_of_the_gap": 0.6}, "(−2/−3)": {"VASP_eV": 4.03, "dft_eV": 4.07, "difference_as_percent_of_the_gap": 0.5}}, "formation_energy_from_the_elements_in_mid_gap": {"VASP_eV": 11.49, "dft_eV": 11.35, "difference_as_percent": -1.2}, "search_by_charge": {"+1": "It found a state 0.22 eV below its first run, with a net moment of 2.0 μB.", "0": "It found no state more than 0.05 eV lower.", "−1": "It found no state more than 0.05 eV lower.", "−2": "It found no state more than 0.05 eV lower.", "−3": "It found no state more than 0.05 eV lower."}}, "g0w0": {"method": "Our DFT code ran G₀W₀ from r²SCAN, without spin–orbit coupling, on the host's own cell, with a k-mesh of 3×3×3, and on the defect's closed shells, with the supercell's 96 sites and one k-point. A closed shell's quasiparticle gives the level with the atoms held, and our own code corrects that for the cell's size, taking its charge as a point. VASP's energy of the relaxation that follows is added where an electron leaves, and subtracted where one arrives. A level that takes several electrons at once is the mean of its steps. These levels weren't converged in the cell's size or checked against measurements, and a d or f level can depend strongly on the functional from which G₀W₀ starts.", "host's_gap_eV": 8.12, "levels": {"(−2/−3)": {"r²SCAN's_level_as_percent_of_HSE06's_gap": 56, "G₀W₀'s_level_above_its_valence_band_eV": 4.39, "as_percent_of_its_gap": 54, "steps": [{"from_charge": -3, "to_charge": -2, "G₀W₀'s_level_with_the_atoms_held_eV": 3.51, "r²SCAN's_relaxation_energy_eV": 0.89}]}}}}, "HSE06": {"method": {"name": "HSE06 supercell at one k-point, with the atoms relaxed from where r²SCAN left them after a search in PBEsol, and also from where the other hybrid did, and corrected for its size", "program": "Our DFT code, after the semilocal runs in VASP 6.6.1, with our own scripts for the search, the relaxations and the size correction", "known_error": "As it's run here, against 33 measured levels of 4d and 5d metals on a site (21 in Si or Ge), this method was 0.12 eV off on average, or 10% of the gap (32% at worst), and mostly too high, where guessing mid-gap is 26% off. Any that it didn't find in the gap (6) count as at its edge. That passed our mark. The tests of the method as it's run here weren't blind: the calculation, and our rules for which values count, were refined after results on those cases had been seen, though nothing was fitted to them."}, "values": {"host_band_gap_eV": 7.25, "stable_charges": [1, 0, -1, -2, -3], "transition_levels": [{"charges": "+1/0", "above_valence_band_eV": 0.42, "below_conduction_band_eV": 6.83}, {"charges": "0/-1", "above_valence_band_eV": 0.86, "below_conduction_band_eV": 6.39}, {"charges": "-1/-2", "above_valence_band_eV": 1.77, "below_conduction_band_eV": 5.47}, {"charges": "-2/-3", "above_valence_band_eV": 3.91, "below_conduction_band_eV": 3.33}], "capture_of_a_carrier": {"charge_before": -3, "captures": "hole", "zero_phonon_line_eV": 3.91, "relaxation_energy_eV": 0.94, "mean_phonon_energy_meV": 82, "huang_rhys_factor": 11.4, "classical_barrier_to_nonradiative_capture_eV": 2.36, "emission_peak_if_radiative_eV": 2.97, "emission_width_at_300_K_eV": 0.68}}}, "DD-RSH-CAM": {"method": {"name": "DD-RSH-CAM supercell at one k-point, with the atoms relaxed from where r²SCAN left them after a search in PBEsol, and also from where the other hybrid did, and corrected for its size", "program": "Our DFT code, after the semilocal runs in VASP 6.6.1, with our own scripts for the search, the relaxations and the size correction", "known_error": "As it's run here, against 31 measured levels of 4d and 5d metals on a site (21 in Si or Ge), this method was 0.17 eV off on average, or 13% of the gap (32% at worst), and mostly too high, where guessing mid-gap is 25% off. Any that it didn't find in the gap (6) count as at its edge. That passed our mark. It gave no value for 2 more. The tests of the method as it's run here weren't blind: the calculation, and our rules for which values count, were refined after results on those cases had been seen, though nothing was fitted to them."}, "values": {"host_band_gap_eV": 8.89, "stable_charges": [1, -1, -2, -3], "transition_levels": [{"charges": "+1/-1", "above_valence_band_eV": 1.7, "below_conduction_band_eV": 7.19}, {"charges": "-1/-2", "above_valence_band_eV": 2.49, "below_conduction_band_eV": 6.41}, {"charges": "-2/-3", "above_valence_band_eV": 4.74, "below_conduction_band_eV": 4.15}], "capture_of_a_carrier": {"charge_before": -3, "captures": "hole", "zero_phonon_line_eV": 4.74, "relaxation_energy_eV": 1.05, "mean_phonon_energy_meV": 83, "huang_rhys_factor": 12.7, "classical_barrier_to_nonradiative_capture_eV": 3.26, "emission_peak_if_radiative_eV": 3.69, "emission_width_at_300_K_eV": 0.72}}}}, "formation_energy_from_the_elements_in_mid_gap": {"about": "The guest comes from its element at 0 K, and any atom that it replaces returns to its own, so no compound limits their chemical potentials. The Fermi level is in the middle of HSE06's gap, and each method has its own lowest charge there. The elements have r²SCAN's structures and magnetic orders in each method, but for weak moments and moves worth under 0.05 eV, and any change that r²SCAN found in a larger supercell is added in each. Unless it's noted otherwise, the r²SCAN and rev-vdW-DF2 values are VASP's, shifted by our DFT code's difference from it on single points in r²SCAN. The HSE06 value comes from the same code and supercells as its levels, with no dispersion forces. The rev-vdW-DF2 value comes from single points in VASP on r²SCAN's structures and spins, at each charge within 0.5 eV of the lowest in r²SCAN. HSE06's and rev-vdW-DF2's formation energies haven't been checked against measurements. HSE06's value rests on elemental Hf, and a hybrid is poorly suited to a metal with partly filled d bands.", "r²SCAN": {"program": "VASP, shifted towards our DFT code", "charge": -2, "energy_eV": 11.35}, "HSE06": {"program": "our DFT code", "charge": -2, "energy_eV": 11.53, "by_charge_with_fermi_level_at_valence_band_top_eV": {"+1": 15.73, "0": 16.14, "−1": 17.0, "−2": 18.77, "−3": 22.68}}, "rev-vdW-DF2": {"program": "VASP, shifted towards our DFT code", "charge": -2, "energy_eV": 11.11}, "agreement": {"on_the_sign": "they agree", "spread_eV": 0.42, "spread_as_percent_of_the_mean_size": 4}}, "explaining_quantities": {"about": "These are for the first supercell, and the charges that came out stable, except those whose energy is only an estimate. Each functional relaxes from the last one's structure, and stops once it's predicted to gain under 8 meV more (16 in r²SCAN, after its first step), so distances may be a few hundredths of an Å off its own minimum, or still the last one's. One k-point can split bonds that should be equal, by as much as 6% for a soft centre in a narrow gap, and so a splitting of that size doesn't show a real distortion. A guest's move off its site may be false too. Orbitals are Kohn–Sham ones at the supercell's one k-point, which misses the band edges, and count from that functional's own valence-band top with no correction for the cell's charge, so they aren't transition levels. The nearest atoms needn't all be bonded.", "host_band_edges_on_r²SCAN's_structure_with_the_mean_potentials_aligned": {"r²SCAN": {"valence_band_top_eV": 0.0, "conduction_band_bottom_eV": 5.95}, "HSE06": {"valence_band_top_eV": -0.82, "conduction_band_bottom_eV": 6.43}}, "host_static_permittivity_in_r²SCAN_principal_values": [11.6, 11.6, 11.6], "r²SCAN": {"moments_and_shares": "within VASP's atomic spheres", "nearest_atoms_of_the_replaced_atom_Å": {"O": [2.11, 2.11, 2.11, 2.11, 2.26, 2.26, 2.26, 2.26]}, "by_charge": {"+1": {"is_settled": false, "nearest_atoms_Å": {"O": [2.03, 2.03, 2.18, 2.18, 2.21, 2.21, 2.73, 2.74]}, "guest_off_its_site_Å": 0.31, "largest_move_of_a_host_atom_Å": 0.21, "the_cell's_moment_μB": 0, "highest_filled_orbital": {"eV": 0.02, "percent_on_the_guest": 4}, "lowest_empty_orbital": {"eV": 0.03, "percent_on_the_guest": 22}}, "0": {"is_settled": false, "nearest_atoms_Å": {"O": [2.04, 2.04, 2.19, 2.19, 2.21, 2.21, 2.71, 2.71]}, "guest_off_its_site_Å": 0.29, "largest_move_of_a_host_atom_Å": 0.2, "the_cell's_moment_μB": 1, "moment_on_the_guest_μB": 0.24, "highest_filled_orbital": {"eV": 0.12, "percent_on_the_guest": 1}, "lowest_empty_orbital": {"eV": 0.33, "percent_on_the_guest": 40}}, "-1": {"is_settled": false, "nearest_atoms_Å": {"O": [2.13, 2.13, 2.2, 2.2, 2.23, 2.23, 2.7, 2.71]}, "guest_off_its_site_Å": 0.28, "largest_move_of_a_host_atom_Å": 0.21, "the_cell's_moment_μB": 2, "moment_on_the_guest_μB": 0.81, "highest_filled_orbital": {"eV": 0.22, "percent_on_the_guest": 38}, "lowest_empty_orbital": {"eV": 0.93, "percent_on_the_guest": 42}}, "-2": {"is_settled": false, "nearest_atoms_Å": {"O": [2.17, 2.18, 2.18, 2.18, 2.52, 2.52, 2.52, 2.53]}, "guest_off_its_site_Å": 0.0, "largest_move_of_a_host_atom_Å": 0.26, "the_cell's_moment_μB": 1, "moment_on_the_guest_μB": 0.59, "highest_filled_orbital": {"eV": 0.84, "percent_on_the_guest": 57}, "lowest_empty_orbital": {"eV": 1.96, "percent_on_the_guest": 64}}, "-3": {"is_settled": false, "nearest_atoms_Å": {"O": [2.27, 2.27, 2.27, 2.27, 2.56, 2.56, 2.56, 2.56]}, "guest_off_its_site_Å": 0.0, "largest_move_of_a_host_atom_Å": 0.3, "the_cell's_moment_μB": 0, "highest_filled_orbital": {"eV": 3.27, "percent_on_the_guest": 80}, "lowest_empty_orbital": {"eV": 5.93, "percent_on_the_guest": 0}}}}, "HSE06": {"moments_and_shares": "Hirshfeld's and Voronoi's, in our DFT code", "nearest_atoms_of_the_replaced_atom_Å": {"O": [2.12, 2.12, 2.12, 2.12, 2.26, 2.26, 2.26, 2.26]}, "by_charge": {"+1": {"nearest_atoms_Å": {"O": [2.03, 2.06, 2.14, 2.44, 2.75, 2.75]}, "guest_off_its_site_Å": 0.4, "largest_move_of_a_host_atom_Å": 0.28, "the_cell's_moment_μB": 2, "moment_on_the_guest_μB": 0.27, "highest_filled_orbital": {"eV": 0.19, "percent_on_the_guest": 1}, "lowest_empty_orbital": {"eV": 1.48, "percent_on_the_guest": 0}}, "0": {"nearest_atoms_Å": {"O": [2.0, 2.0, 2.13, 2.13, 2.21, 2.21, 2.73, 2.74]}, "guest_off_its_site_Å": 0.33, "largest_move_of_a_host_atom_Å": 0.19, "the_cell's_moment_μB": 1, "moment_on_the_guest_μB": 0.25, "highest_filled_orbital": {"eV": 0.17, "percent_on_the_guest": 1}, "lowest_empty_orbital": {"eV": 1.45, "percent_on_the_guest": 40}}, "-1": {"nearest_atoms_Å": {"O": [2.11, 2.11, 2.14, 2.14, 2.23, 2.24, 2.72, 2.73]}, "guest_off_its_site_Å": 0.31, "largest_move_of_a_host_atom_Å": 0.19, "the_cell's_moment_μB": 2, "moment_on_the_guest_μB": 0.89, "highest_filled_orbital": {"eV": 0.22, "percent_on_the_guest": 1}, "lowest_empty_orbital": {"eV": 2.18, "percent_on_the_guest": 39}}, "-2": {"nearest_atoms_Å": {"O": [2.16, 2.17, 2.17, 2.17, 2.51, 2.51, 2.51, 2.52]}, "guest_off_its_site_Å": 0.0, "largest_move_of_a_host_atom_Å": 0.25, "the_cell's_moment_μB": 1, "moment_on_the_guest_μB": 0.65, "highest_filled_orbital": {"eV": 0.64, "percent_on_the_guest": 40}, "lowest_empty_orbital": {"eV": 3.49, "percent_on_the_guest": 63}}, "-3": {"nearest_atoms_Å": {"O": [2.27, 2.27, 2.27, 2.27, 2.55, 2.55, 2.55, 2.55]}, "guest_off_its_site_Å": 0.0, "largest_move_of_a_host_atom_Å": 0.29, "the_cell's_moment_μB": 0, "highest_filled_orbital": {"eV": 3.04, "percent_on_the_guest": 71}, "lowest_empty_orbital": {"eV": 7.21, "percent_on_the_guest": 0}}}}, "DD-RSH-CAM": {"moments_and_shares": "Hirshfeld's and Voronoi's, in our DFT code", "nearest_atoms_of_the_replaced_atom_Å": {"O": [2.13, 2.13, 2.13, 2.13, 2.26, 2.26, 2.26, 2.26]}, "by_charge": {"+1": {"nearest_atoms_Å": {"O": [2.11, 2.11, 2.28, 2.28, 2.72, 2.73]}, "guest_off_its_site_Å": 0.34, "largest_move_of_a_host_atom_Å": 0.17, "the_cell's_moment_μB": 4, "moment_on_the_guest_μB": 0.86, "highest_filled_orbital": {"eV": 0.27, "percent_on_the_guest": 1}, "lowest_empty_orbital": {"eV": 3.68, "percent_on_the_guest": 33}}, "-1": {"nearest_atoms_Å": {"O": [2.12, 2.12, 2.13, 2.13, 2.27, 2.27, 2.73, 2.73]}, "guest_off_its_site_Å": 0.32, "largest_move_of_a_host_atom_Å": 0.19, "the_cell's_moment_μB": 2, "moment_on_the_guest_μB": 0.92, "highest_filled_orbital": {"eV": 0.24, "percent_on_the_guest": 1}, "lowest_empty_orbital": {"eV": 3.82, "percent_on_the_guest": 37}}, "-2": {"nearest_atoms_Å": {"O": [2.18, 2.18, 2.18, 2.18, 2.5, 2.5, 2.51, 2.51]}, "guest_off_its_site_Å": 0.0, "largest_move_of_a_host_atom_Å": 0.25, "the_cell's_moment_μB": 1, "moment_on_the_guest_μB": 0.72, "highest_filled_orbital": {"eV": 0.4, "percent_on_the_guest": 25}, "lowest_empty_orbital": {"eV": 5.53, "percent_on_the_guest": 70}}, "-3": {"nearest_atoms_Å": {"O": [2.29, 2.29, 2.29, 2.29, 2.55, 2.55, 2.55, 2.55]}, "guest_off_its_site_Å": 0.0, "largest_move_of_a_host_atom_Å": 0.29, "the_cell's_moment_μB": 0, "highest_filled_orbital": {"eV": 2.62, "percent_on_the_guest": 68}, "lowest_empty_orbital": {"eV": 8.83, "percent_on_the_guest": 0}}}}}, "structure": {"host": {"relaxed_in": "r²SCAN", "relaxed_by": "our DFT code", "origin_choice": 2, "cell": {"a": 6.581, "c": 5.971}, "sites": [["Hf", "4a", 0, 0.75, 0.125], ["Si", "4b", 0, 0.25, 0.375], ["O", "16h", 0, 0.0654, 0.1948]], "starting_structure": "a measured one from the Crystallography Open Database"}, "defect_in_r²SCAN": {"supercell_vectors_Å": [[6.581, -6.581, 5.971], [6.581, 6.581, 5.971], [-6.581, -6.581, 5.971]], "the_16_nearest_atoms_from_the_guest_by_charge_Å": {"+1, not settled": [["O", 0.0, -2.03, 0.07], ["O", 0.0, 2.03, 0.07], ["O", 1.27, -0.01, 1.77], ["O", -1.27, -0.01, 1.77], ["O", -2.11, 0.01, -0.65], ["O", 2.11, 0.01, -0.66], ["O", 0.0, -1.31, -2.4], ["O", 0.0, 1.32, -2.4], ["Si", 0.0, 0.0, 2.79], ["Si", 0.0, 0.0, -3.3], ["Si", 0.0, -3.24, 1.2], ["Si", 0.0, 3.25, 1.2], ["Hf", -3.33, 0.0, 1.19], ["Hf", 3.34, 0.0, 1.19], ["Si", -3.26, 0.0, -1.81], ["Si", 3.27, 0.0, -1.81]], "0, not settled": [["O", 0.0, -2.03, 0.09], ["O", 0.0, 2.04, 0.09], ["O", 1.27, 0.0, 1.79], ["O", -1.27, 0.0, 1.79], ["O", 2.12, 0.0, -0.63], ["O", -2.12, 0.0, -0.62], ["O", 0.0, -1.31, -2.37], ["O", 0.0, 1.31, -2.37], ["Si", 0.0, 0.0, 2.81], ["Si", 0.0, 0.0, -3.28], ["Si", 0.0, -3.25, 1.22], ["Si", 0.0, 3.25, 1.22], ["Hf", 3.34, 0.0, 1.2], ["Hf", -3.34, 0.0, 1.2], ["Si", -3.26, 0.0, -1.78], ["Si", 3.26, 0.0, -1.78]], "-1, not settled": [["O", 0.0, -2.13, 0.1], ["O", 0.0, 2.13, 0.1], ["O", 1.27, 0.0, 1.79], ["O", -1.27, 0.0, 1.79], ["O", 2.14, 0.0, -0.64], ["O", -2.14, 0.0, -0.64], ["O", 0.0, 1.32, -2.36], ["O", 0.0, -1.32, -2.37], ["Si", 0.0, 0.0, 2.8], ["Si", 0.0, 0.0, -3.26], ["Hf", 3.31, 0.0, 1.19], ["Si", 0.0, -3.3, 1.22], ["Hf", -3.31, 0.0, 1.19], ["Si", 0.0, 3.3, 1.22], ["Hf", 0.0, -3.24, -1.78], ["Hf", 0.0, 3.24, -1.78]], "-2, not settled": [["O", 0.0, -2.15, 0.34], ["O", 0.0, 2.15, 0.34], ["O", 2.15, 0.0, -0.35], ["O", -2.15, 0.0, -0.35], ["O", 1.33, 0.0, 2.14], ["O", -1.33, 0.0, 2.14], ["O", 0.0, -1.33, -2.15], ["O", 0.0, 1.33, -2.15], ["Si", 0.0, 0.0, 3.02], ["Si", 0.0, 0.0, -3.03], ["Hf", 3.25, 0.0, 1.49], ["Hf", -3.25, 0.0, 1.49], ["Hf", 0.0, -3.25, -1.5], ["Hf", 0.0, 3.25, -1.51], ["Si", 0.0, 3.29, 1.48], ["Si", 0.0, -3.29, 1.48]], "-3, not settled": [["O", 0.0, 2.24, 0.36], ["O", 2.24, 0.0, -0.36], ["O", -2.24, 0.0, -0.36], ["O", 0.0, -2.24, 0.36], ["O", -1.35, 0.0, 2.17], ["O", 0.0, -1.35, -2.17], ["O", 0.0, 1.35, -2.18], ["O", 1.35, 0.0, 2.17], ["Si", 0.0, 0.0, 3.02], ["Si", 0.0, 0.0, -3.02], ["Hf", 0.0, 3.23, -1.47], ["Hf", 3.23, 0.0, 1.47], ["Hf", 0.0, -3.23, -1.47], ["Hf", -3.23, -0.01, 1.47], ["Si", 0.0, 3.34, 1.5], ["Si", 3.35, 0.0, -1.5]]}}}, "notes": {"on all the methods": ["Charges from +1 to −3 were calculated, in a supercell of 96 atoms whose images lie 11.1 Å apart. There, at one mean-value k-point, away from Γ, VASP relaxed 74 defect structures with PBEsol, and then, with r²SCAN, the best at each charge that the defect held. A relaxation stops, often at its first step in the second functional, once it is predicted to gain under 4 meV more in the first or 8 meV in the second (16 after its first step), and that gain is counted. One that runs out of steps may have up to 50 meV left. The size correction (after Kumagai and Oba) uses a static permittivity of 11.6. Of the structures in PBEsol, 44 began from random distortions, at charges of +1, 0, −1, −2 and −3. Where PBEsol left other forms near the best there, the lowest few were relaxed in r²SCAN too. Last, six in PBEsol began from the best structure of a nearby charge. That stage found no clearly lower state that is counted.", "With r²SCAN, VASP also ran the states that are stable or nearly so in a larger supercell, of 252 atoms whose images lie 14.5 Å apart, but not every run there finished and came to rest. So they all keep the first cell's energies.", "Only the nearest neighbours are listed, so longer bonds may be left out.", "Every value leaves out spin–orbit coupling, which in r²SCAN hardly changes the host's gap.", "The host was relaxed with its symmetry kept. On a coarser k-mesh that both codes took, VASP's gap with the supercell's PAW files differs from our DFT code's in HSE06 by −0.108 eV (−1.5%), and in DD-RSH-CAM by −0.195 eV (−2.2%). The conduction-band bottom is set by our DFT code's gap, so depths below it from VASP's cells would change by as much against VASP's own.", "DD-RSH-CAM's share of exact exchange comes from the electronic permittivity in r²SCAN, and wasn't made self-consistent. Fitted to the screening in the random-phase approximation on r²SCAN's bands, its inverse range is 1.49 Å⁻¹.", "The search can still miss a lower structure. In 91 settled defects of a random sample, twelve further random starting structures at each charge that they held lowered the least energy at some Fermi level by over 0.1 eV in 11, in r²SCAN's first supercell. The median of those falls was 0.4 eV (17% of the gap), and the largest 1.9 eV. Counting unstable charges too, 27 of 424 states fell by over 0.1 eV. This record's values include no such further random structures.", "To scale any error here, 0.1 eV is 1.4% of this crystal's gap in HSE06. The tests and other runs of ours that the methods' notes cite mostly used earlier builds of the programs."], "on r²SCAN": ["Aligned by the mean electrostatic potential, HSE06's valence-band top lies 0.82 eV below r²SCAN's, and its conduction-band bottom 0.48 eV above r²SCAN's, whose gap is 5.95 eV with the supercell's settings. Unless it is said below, a deep level stays put while those edges move, so its depth changes by that edge's shift.", "At a charge of −3, it has 8 O at 2.27 to 2.56 Å, where Hf had 8 O at 2.12 to 2.26 Å. At a charge of −2, with one unpaired electron and 60% of the atoms' spin on one Ag, it has 8 O at 2.17 to 2.53 Å, where Hf had 8 O at 2.12 to 2.26 Å. At a charge of −1, with two unpaired electrons and 42% of the atoms' spin on one Ag, it has 6 O at 2.13 to 2.23 Å, where Hf had 8 O at 2.12 to 2.26 Å (of which 2 O are now 2.71 Å away), and lies 0.3 Å off the site. At a charge of 0, with one unpaired electron and 74% of the atoms' spin on two O and one Ag, it has 6 O at 2.04 to 2.21 Å, where Hf had 8 O at 2.12 to 2.26 Å (of which 2 O are now 2.71 Å away), and lies 0.3 Å off the site. At a charge of +1, it has 6 O at 2.03 to 2.21 Å, where Hf had 8 O at 2.12 to 2.26 Å (of which 2 O are now 2.74 Å away), and lies 0.3 Å off the site.", "At a charge of −3 the defect can capture a hole from the valence-band top, which frees 4.03 eV. The atoms then move, by 1.5 amu^½ Å in mass-weighted distance, and give 0.88 eV to phonons, so the emission peaks at 3.15 eV. Of that relaxation, 0.34 eV is the correction for the cell's size, mostly for the ions' polarisation beyond it. The motion and its forces are only those within the cell. By the forces that set off that motion, the phonons' mean energy is 82 meV, and so the Huang–Rhys factor is 11. That makes the band 0.63 eV wide at half its height in the cold, and 0.66 eV at 300 K. The two states' parabolas cross 2.8 eV up, which is the classical barrier to capture without light. Any error in HSE06's gap passes into these energies. Stiff modes rule the phonons' mean energy, so the Huang–Rhys factor is a lower bound. This isn't the light of a transition within Ag's own d or f shells, which wasn't calculated. The hole is taken from its band's edge, though by this method it first traps itself in this crystal, by 0.36 eV, which would lower the zero-phonon line by as much. In our tests of an earlier version of this method in GaN, emission peaks were 0.15 to 0.9 eV too low, or 4 to 26% of its gap.", "At a charge of −1 at least one starting structure didn't settle, or moved atoms too far out for this cell, and is left out. Where Ag has a partly filled d or f shell, its levels are less sure, since r²SCAN misplaces such a shell. The spin isn't settled, since with no unpaired electrons the charge of −1 lies only about 0.12 eV higher than with two.", "At a charge of +1 a second code found a lower spin state, so that charge's energy and levels aren't settled.", "These numbers aren't settled, and are only for information. The charges that came out stable are +1, 0, −1, −2 and −3. With the Fermi level at the valence-band top, the formation energy came out at 5.33 eV at a charge of +1. Counted from the valence-band top, the runs put the level (+1/0) at 0.57 eV.", "O₂ is taken as no richer than at 1000 K and 1 bar, and all else is at 0 K. With the Fermi level less than 2.85 eV below the conduction-band bottom its energy is below zero, so it would form until it had pushed the Fermi level back.", "HSE06 often makes so wide a gap too narrow, by a few tenths of an eV or, in the widest, by over 2 eV, so levels may lie further from one edge or both than is given, and one just inside the true gap may be missed. The edges' error also passes into the formation energies of charged states, and of those with a shallow or localised carrier.", "The chemical potentials rest on energies at 0 K in r²SCAN, by our DFT code, of the elements, the host and any competing phases, each relaxed within its symmetry and searched for lower magnetic states in small cells. Those phases were picked from lists of known and predicted crystals by earlier calculations and learned potentials' estimates, so one may have been missed. Unmeasured cells that seem to be only the host with a little of the guest weren't counted."], "on HSE06": ["Our DFT code then relaxed the perfect cell and seven of the defect's structures in HSE06, on the same lattice. The perfect cell's atoms moved by up to 0.01 Å, which gained 0.07 eV, and the defect's structures were given the same moves beforehand. The valence-band top and the gap of 7.24 eV are HSE06's by our DFT code for the crystal's own cell, whose atoms were relaxed likewise, but on a k-mesh and with its symmetry kept. That hardly changed the gap.", "At each structure's end our DFT code searched for a lower electronic state, with the net spin free. The atoms were held in that search, so it can miss a state that is lower only once they have moved. For the states that count it found none more than 0.03 eV lower.", "At a charge of +1 the defect was also relaxed from the structure and spin that it has in DD-RSH-CAM, which gave the state that counts, whose gain on relaxing is from there.", "As the Fermi level rises through the gap, the defect's charge goes from +1 to 0, then −1, then −2, then −3. (+1/0) lies 0.42 eV above the valence-band top and 6.83 eV below the conduction-band bottom. (0/−1) lies 0.86 eV above the valence-band top and 6.39 eV below the conduction-band bottom. (−1/−2) lies 1.77 eV above the valence-band top and 5.47 eV below the conduction-band bottom. (−2/−3) lies 3.91 eV above the valence-band top and 3.33 eV below the conduction-band bottom.", "Counting from the valence-band top, the study from r²SCAN's energies, in the same gap, has (+1/0) at 0.58 eV; (0/−1) at 1.19 eV; (−1/−2) at 2.06 eV; (−2/−3) at 4.03 eV. Not all of that study's levels are settled.", "At a charge of −3, it has 8 O at 2.27 to 2.55 Å, where Hf had 8 O at 2.12 to 2.26 Å. At a charge of −2, with one unpaired electron and 65% of the atoms' spin on one Ag, it has 8 O at 2.16 to 2.52 Å, where Hf had 8 O at 2.12 to 2.26 Å. At a charge of −1, with two unpaired electrons and 45% of the atoms' spin on one Ag, it has 6 O at 2.11 to 2.24 Å, where Hf had 8 O at 2.12 to 2.26 Å (of which 2 O are now 2.72 Å away), and lies 0.3 Å off the site. At a charge of 0, with one unpaired electron and 81% of the atoms' spin on two O and one Ag, it has 6 O at 2.00 to 2.21 Å, where Hf had 8 O at 2.12 to 2.26 Å (of which 2 O are now 2.74 Å away), and lies 0.3 Å off the site.", "The defect's own relaxation in HSE06 gained 0.08 eV at +1, 0.07 eV at 0, 0.04 eV at −1, 0.02 eV at −2 and 0.02 eV at −3.", "At a charge of −3 the defect can capture a hole from the valence-band top, which frees 3.91 eV. The atoms then move, by 1.6 amu^½ Å in mass-weighted distance, and give 0.94 eV to phonons, so the emission peaks at 2.97 eV. Of that relaxation, 0.35 eV is the correction for the cell's size, mostly for the ions' polarisation beyond it. The motion and its forces are only those within the cell. By the forces that set off that motion, the phonons' mean energy is 82 meV, and so the Huang–Rhys factor is 11. That makes the band 0.65 eV wide at half its height in the cold, and 0.68 eV at 300 K. The two states' parabolas cross 2.4 eV up, which is the classical barrier to capture without light. Any error in HSE06's gap passes into these energies. Stiff modes rule the phonons' mean energy, so the Huang–Rhys factor is a lower bound. This isn't the light of a transition within Ag's own d or f shells, which wasn't calculated. This hybrid's light, as it's calculated here, wasn't checked against measurement.", "At a charge of −1 at least one starting structure didn't settle, or moved atoms too far out for this cell, and is left out. Where Ag has a partly filled d or f shell, its levels are less sure, since its starting structures and spins come from semilocal functionals, and a hybrid too can misplace such a shell.", "HSE06 often makes so wide a gap too narrow, by a few tenths of an eV or, in the widest, by over 2 eV, so levels may lie further from one edge or both than is given, and one just inside the true gap may be missed.", "The search can miss holes that are trapped on separate anions, and the hybrid was given a further start for them only where its notes say so, on one choice of atoms. So a state with several holes may lie lower than any here, by some tenths of an eV or more, which would move or add levels on the valence band's side."], "on DD-RSH-CAM": ["Our DFT code then relaxed the perfect cell and seven of the defect's structures in DD-RSH-CAM, on the same lattice. The perfect cell's atoms moved by up to 0.01 Å, which gained 0.30 eV, and the defect's structures were given the same moves beforehand. The valence-band top and the gap of 8.89 eV are DD-RSH-CAM's by our DFT code for the crystal's own cell, whose atoms were relaxed likewise, but on a k-mesh and with its symmetry kept. That narrowed the gap by 0.03 eV. DD-RSH-CAM's share of exact exchange falls from 100% at short range to 27% at long range, which is the inverse of the crystal's electronic permittivity, and is half way between at 0.3 Å. Where a band edge is made of d levels whose shell isn't full, DD-RSH-CAM's gap can be far too wide: by 1 to 3 eV in the monoxides from MnO to NiO (Liu et al., 2020, J. Phys.: Condens. Matter 32, 015502). In our tests it is 0.7 eV too wide in TiO₂, whose shell is empty, and in LiCoO₂, whose cobalt has no moment, it is 6.5 eV where HSE06 gives 4.2.", "At each structure's end our DFT code searched for a lower electronic state, with the net spin free. The atoms were held in that search, so it can miss a state that is lower only once they have moved. At a charge of +1 the state that counts is that search's, with four unpaired electrons, and lies 0.07 eV below the state with no net spin from which the search began, which is part of its gain on relaxing.", "At a charge of +1 the defect was also relaxed from the structure and spin that it has in HSE06, which gave the state that counts, whose gain on relaxing is from there.", "As the Fermi level rises through the gap, the defect's charge goes from +1 to −1, then −2, then −3. (+1/−1) lies 1.70 eV above the valence-band top and 7.19 eV below the conduction-band bottom. It takes more than one electron at once (negative U), and there the charge 0 lies 0.31 eV higher. (−1/−2) lies 2.49 eV above the valence-band top and 6.41 eV below the conduction-band bottom. (−2/−3) lies 4.74 eV above the valence-band top and 4.15 eV below the conduction-band bottom.", "Counting from the valence-band top, the study from r²SCAN's energies, in HSE06's gap of 7.2 eV, has (+1/0) at 0.58 eV; (0/−1) at 1.19 eV; (−1/−2) at 2.06 eV; (−2/−3) at 4.03 eV. That puts (+1/0) 6.67 eV, (0/−1) 6.05 eV, (−1/−2) 5.19 eV and (−2/−3) 3.21 eV below HSE06's conduction-band bottom. Not all of that study's levels are settled.", "At a charge of −3, it has 8 O at 2.29 to 2.55 Å, where Hf had 8 O at 2.13 to 2.26 Å. At a charge of −2, with one unpaired electron and 71% of the atoms' spin on one Ag, it has 8 O at 2.18 to 2.51 Å, where Hf had 8 O at 2.13 to 2.26 Å. At a charge of −1, with two unpaired electrons and 46% of the atoms' spin on one Ag, it has 6 O at 2.12 to 2.27 Å, where Hf had 8 O at 2.13 to 2.26 Å (of which 2 O are now 2.73 Å away), and lies 0.3 Å off the site. At a charge of +1, with four unpaired electrons and 74% of the atoms' spin on three O and one Ag, it has 6 O at 2.10 to 2.28 Å, where Hf had 8 O at 2.13 to 2.26 Å (of which 2 O are now 2.72 Å away), and lies 0.3 Å off the site.", "The defect's own relaxation in DD-RSH-CAM gained 1.00 eV at +1, 0.14 eV at 0, 0.06 eV at −1, 0.02 eV at −2 and 0.02 eV at −3.", "At a charge of −3 the defect can capture a hole from the valence-band top, which frees 4.74 eV. The atoms then move, by 1.7 amu^½ Å in mass-weighted distance, and give 1.05 eV to phonons, so the emission peaks at 3.69 eV. Of that relaxation, 0.35 eV is the correction for the cell's size, mostly for the ions' polarisation beyond it. The motion and its forces are only those within the cell. By the forces that set off that motion, the phonons' mean energy is 83 meV, and so the Huang–Rhys factor is 13. That makes the band 0.69 eV wide at half its height in the cold, and 0.72 eV at 300 K. The two states' parabolas cross 3.3 eV up, which is the classical barrier to capture without light. Any error in DD-RSH-CAM's gap passes into these energies. Stiff modes rule the phonons' mean energy, so the Huang–Rhys factor is a lower bound. This isn't the light of a transition within Ag's own d or f shells, which wasn't calculated. This hybrid's light, as it's calculated here, wasn't checked against measurement.", "At a charge of −1 at least one starting structure didn't settle, or moved atoms too far out for this cell, and is left out. Where Ag has a partly filled d or f shell, its levels are less sure, since its starting structures and spins come from semilocal functionals, and a hybrid too can misplace such a shell.", "The search can miss holes that are trapped on separate anions, and the hybrid was given a further start for them only where its notes say so, on one choice of atoms. So a state with several holes may lie lower than any here, by some tenths of an eV or more, which would move or add levels on the valence band's side."]}, "run_times": ["HSE06 single point, with a search for lower states, in our DFT code, 2 runs (96 atoms): 658 to 738 s each on 8 vCPUs (AMD EPYC, Intel Xeon).", "HSE06 relaxation, with a search for lower states, in our DFT code, 8 runs (96 atoms): 410 to 5,399 s each on 8 vCPUs (AMD EPYC, Intel Xeon).", "HSE06 band edges of the host in our DFT code (12 atoms): 18 s on 16 vCPUs (AMD EPYC).", "HSE06 relaxation of the host's own cell in our DFT code (12 atoms): 39 s on 8 vCPUs (AMD EPYC).", "HSE06 band edges of the host in our DFT code (12 atoms): 88 s on 8 vCPUs (Intel Xeon).", "DD-RSH-CAM single point, with a search for lower states, in our DFT code, 2 runs (96 atoms): 839 to 2,535 s each on 8 vCPUs (AMD EPYC, Intel Xeon).", "DD-RSH-CAM relaxation, with a search for lower states, in our DFT code, 8 runs (96 atoms): 620 to 14,849 s each on 8 vCPUs (AMD EPYC, Intel Xeon).", "DD-RSH-CAM band edges of the host in our DFT code (12 atoms): 33 s on 16 vCPUs (AMD EPYC).", "DD-RSH-CAM relaxation of the host's own cell in our DFT code (12 atoms): 637 s on 8 vCPUs (Intel Xeon).", "DD-RSH-CAM band edges of the host in our DFT code (12 atoms): 148 s on 8 vCPUs (Intel Xeon).", "HSE06 single point of a reference in our DFT code, 2 runs (1 to 2 atoms): 16 to 61 s each on 8 vCPUs (AMD EPYC).", "r²SCAN single point, with a search for lower states, in our DFT code, 6 runs (96 atoms): 58 to 1,307 s each on 8 vCPUs (AMD EPYC, Intel Xeon).", "r²SCAN single point of a reference in our DFT code, 2 runs (1 to 2 atoms): 4 to 7 s each on 8 vCPUs (AMD EPYC).", "G₀W₀ of the host in our DFT code (12 atoms): 10 s on 16 vCPUs (AMD EPYC).", "G₀W₀ of a doped supercell in our DFT code (96 atoms): 71 s on 16 vCPUs (AMD EPYC)."]}